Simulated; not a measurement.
{"formula": "CaLaC", "space_group": "C2/m", "property": "electric field gradients and quadrupole couplings", "method": {"name": "r²SCAN", "program": "dft", "known_error": "In our tests on 74 crystals, none a known magnet or with a U, 83 quadrupole couplings lay typically 10% from the measured ones, but small ones can be far off, and in four salts with nearly degenerate d orbitals Fe's Mössbauer splittings were mostly 1.6 to 3 times too large."}, "notes": ["The gradients are for atoms at rest. Vzz is the tensor's principal value of largest size. A coupling is the size of eQVzz/h, for the isotope's tabulated quadrupole moment Q (Stone, IAEA, INDC(NDS)-0833, 2021).", "The gradients are those of the magnetic state, whose order, uneven filling of the orbitals or slight distortion can give a site a gradient or an asymmetry that the structure's symmetry forbids. Where it makes a site's atoms differ, the largest is given. An NQR line leaves out the hyperfine field of that order, which would split it."], "caution": "Some of these results are doubtful; see the notes after them.", "values": {"sites": {"Ca": {"Vzz_1e21_V_per_m2": -0.28, "asymmetry": 0.04, "isotope": "43Ca", "quadrupole_coupling_size_MHz": 0.28, "highest_NQR_line_MHz": 0.06}, "La": {"Vzz_1e21_V_per_m2": -12.1, "asymmetry": 0.27, "Vzz_axis": "towards a neighbouring C", "isotope": "139La", "quadrupole_coupling_size_MHz": 60.3, "highest_NQR_line_MHz": 12.8}, "C": {"Vzz_1e21_V_per_m2": -4.34, "asymmetry": 0.0}}}, "structure": {"cell": {"a": 7.491, "b": 3.888, "c": 13.137, "beta": 96.58}, "sites": [["Ca", "4i", 0.1313, 0, 0.3781], ["La", "4i", 0.3863, 0, 0.1146], ["C", "4i", 0.0815, 0, 0.0272]], "relaxed_in": "r²SCAN", "starting_structure": "a calculated one from the Alexandria database"}, "ground_state": {"method": "r²SCAN", "program": "dft", "energy_above_hull_meV_per_atom": null, "magnetic_order": "antiferromagnetic"}, "notes_on_the_results": {"notes": ["At Ca and C, a coarser mesh of k-points may change the gradient by up to a quarter, or by 0.04 × 10²¹ V/m² where it is small.", "The remaining notes are on the crystal's structure and ground state.", "Each spin is spread over several atoms or lies between them. The spin density's absolute value adds up to 0.84 μB per formula unit, and the moments within atomic spheres, without their signs, to 0.02. The state that counts as parallel spins has a net moment of 0.56 μB per formula unit, though part of that state's own spin density is opposed, so that its absolute value adds up to 0.90. DFT often gives a metal weak moments that the real one lacks, so this one's may not be real."]}, "run_times": {"this_property": ["r²SCAN single point with electric field gradients, 2 runs (12 atoms, spin-polarised): 11 min (315 k-points) and 17 min (560 k-points) on 4 vCPUs (Intel Xeon).", "r²SCAN single point with electric field gradients, 2 runs (12 atoms, spin-polarised): 3.9 min (315 k-points) and 6.5 min (560 k-points) on 16 vCPUs (Intel Xeon).", "Together these used 4.6 vCPU-hours."]}}